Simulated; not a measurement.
{"material": "Si₀.₂₈₁₂₅Ge₀.₇₁₈₇₅/Si₀.₆₈₇₅Ge₀.₃₁₂₅ on Si₀.₅Ge₀.₅(001)", "family": "junctions of silicon, germanium and tin", "design": {"substrate": "Si0.5Ge0.5", "face": "001", "first": "Si0.28125Ge0.71875", "second": "Si0.6875Ge0.3125"}, "junction": "Si₀.₂₈₁₂₅Ge₀.₇₁₈₇₅/Si₀.₆₈₇₅Ge₀.₃₁₂₅ on Si₀.₅Ge₀.₅(001)", "substrate": "Si0.5Ge0.5", "face": "001", "method": "VASP. Each layer is strained to the substrate's lattice and relaxed in r²SCAN+rVV10. Its band edges are HSE06's, plus the shift that spin–orbit coupling gives the valence edge in r²SCAN. A superlattice of the two, relaxed in r²SCAN, lines them up. An alloy's conduction edge is the centre of its lowest unfolded valley. Its valence edge comes from the centre of its cell's three top levels, split again by the standard three-band formula, with its parents' calculated splitting under this strain and the cell's own strength of spin–orbit coupling.", "check_against_measurements": {"summary": "Against 19 measured junctions on (001), the barrier for holes missed by 0.10 eV on average, which passed narrowly. Most were measured by only one laboratory each, 17 have pure silicon as one side, and only three differ in tin, by up to 10%. The four barriers for electrons all join silicon to alloys with at most 35% germanium, so those in germanium-rich or tin alloys are unchecked, as are junctions of germanium with its tin alloys, the (110) face and the gaps.", "properties": {"barrier for holes": {"bar": "met", "least_change_taken_as_resolved": "0.2 eV"}, "barrier for electrons": {"bar": "missed, with only four measured junctions against the six needed, though those were 0.05 eV off on average", "least_change_taken_as_resolved": "0.2 eV"}}}, "limits": "The atoms are at rest and the interfaces abrupt. Each layer is taken as coherent and uniform, whether or not it could be grown so. This method's gaps are mostly too small, by up to about 0.3 eV in cubic III–V compounds, 0.5 in cubic II–VI ones and 0.9 in ZnO, so it can close a narrow gap that is really open. Against the centre of the top levels in cells of 256 atoms, in r²SCAN without spin–orbit coupling, an alloy's valence edge was mostly within 0.04 eV, but up to 0.12 too low in alloys of very unlike anions, whose highest, partly localised level lay up to 0.18 above it. The small cell also mixes the valleys, so the conduction edge can lie 0.3 eV above the cell's lowest level, and is then uncertain by about 0.1.", "definition": "A barrier is the step in energy that a carrier meets in passing from the first layer into the second, as the mean of the superlattice's two interfaces. For electrons it is the second layer's conduction edge less the first's, and for holes the first layer's valence edge less the second's.", "barriers_eV": {"HSE06": {"electrons": -0.319, "holes": 0.288}, "HSE06 with spin–orbit coupling": {"electrons": -0.319, "holes": 0.341}}, "alignment_as_calculated": "of type II, with electrons in the second layer and holes in the first, whose edges lie 0.55 eV apart", "first_layer": {"material": "Si0.28125Ge0.71875", "cell": "one special quasirandom structure of 32 atoms", "unstrained_a_by_Vegards_law_A": 5.589, "mean_strain_in_plane_percent": -0.86, "strain_along_growth_axis_percent": 0.43, "mean_tensile_stress_in_plane_GPa": -1.2, "mean_bond_lengths_A": {"Ge–Ge": 2.432, "Si–Ge": 2.392, "Si–Si": 2.358}, "band_gap_eV": {"HSE06": 0.946, "HSE06 with spin–orbit coupling": 0.87}, "HSE06_valleys_above_conduction_edge_eV": {"Δ": [0.0, 0.0, 0.1], "X": [0.14, 0.1, 0.19], "L": [0.22, 0.23, 0.19, 0.21], "Γ": [0.93]}, "splitting_of_top_two_valence_bands_from_its_parents_under_this_strain_eV": 0.068, "small_cells_own_highest_level_above_the_valence_edge_eV": -0.003, "structure_before_relaxing": {"cell_A": [[7.836, 0.0, 0.0], [0.0, 7.836, 0.0], [0.0, 0.0, 11.269]], "symbols": ["Si", "Si", "Si", "Ge", "Ge", "Si", "Ge", "Ge", "Ge", "Ge", "Ge", "Si", "Ge", "Ge", "Ge", "Si", "Ge", "Si", "Ge", "Ge", "Ge", "Ge", "Ge", "Ge", "Si", "Ge", "Ge", "Ge", "Ge", "Ge", "Ge", "Si"], "positions_A": [[0.0, 0.0, 0.704], [1.959, 0.0, 2.113], [1.959, 1.959, 3.522], [0.0, 1.959, 4.93], [0.0, 0.0, 6.339], [1.959, 0.0, 7.747], [1.959, 1.959, 9.156], [0.0, 1.959, 10.565], [0.0, 3.918, 0.704], [1.959, 3.918, 2.113], [1.959, 5.877, 3.522], [0.0, 5.877, 4.93], [0.0, 3.918, 6.339], [1.959, 3.918, 7.747], [1.959, 5.877, 9.156], [0.0, 5.877, 10.565], [3.918, 0.0, 0.704], [5.877, 0.0, 2.113], [5.877, 1.959, 3.522], [3.918, 1.959, 4.93], [3.918, 0.0, 6.339], [5.877, 0.0, 7.747], [5.877, 1.959, 9.156], [3.918, 1.959, 10.565], [3.918, 3.918, 0.704], [5.877, 3.918, 2.113], [5.877, 5.877, 3.522], [3.918, 5.877, 4.93], [3.918, 3.918, 6.339], [5.877, 3.918, 7.747], [5.877, 5.877, 9.156], [3.918, 5.877, 10.565]]}, "structure_after_relaxing": {"cell_A": [[7.836, 0.0, 0.0], [0.0, 7.836, 0.0], [0.0, 0.0, 11.227]], "symbols": ["Si", "Si", "Si", "Ge", "Ge", "Si", "Ge", "Ge", "Ge", "Ge", "Ge", "Si", "Ge", "Ge", "Ge", "Si", "Ge", "Si", "Ge", "Ge", "Ge", "Ge", "Ge", "Ge", "Si", "Ge", "Ge", "Ge", "Ge", "Ge", "Ge", "Si"], "positions_A": [[0.004, -0.023, 0.729], [1.932, 0.012, 2.1], [1.958, 1.933, 3.464], [0.029, 1.951, 4.878], [0.031, -0.028, 6.315], [1.959, -0.013, 7.73], [1.954, 1.929, 9.11], [0.004, 1.921, 10.552], [0.009, 3.941, 0.679], [1.981, 3.903, 2.1], [1.932, 5.903, 3.498], [0.005, 5.885, 4.9], [0.004, 3.944, 6.28], [1.95, 3.931, 7.73], [1.959, 5.909, 9.162], [0.009, 5.913, 10.557], [3.915, -0.027, 0.735], [5.905, -0.011, 2.079], [5.878, 1.929, 3.468], [3.888, 1.942, 4.877], [3.888, -0.001, 6.339], [5.877, -0.009, 7.725], [5.882, 1.955, 9.132], [3.914, 1.975, 10.551], [3.908, 3.945, 0.687], [5.855, 3.931, 2.077], [5.905, 5.909, 3.503], [3.914, 5.893, 4.9], [3.914, 3.918, 6.303], [5.886, 3.927, 7.724], [5.877, 5.882, 9.185], [3.909, 5.866, 10.557]]}}, "second_layer": {"material": "Si0.6875Ge0.3125", "cell": "one special quasirandom structure of 32 atoms", "unstrained_a_by_Vegards_law_A": 5.5, "mean_strain_in_plane_percent": 0.75, "strain_along_growth_axis_percent": -0.79, "mean_tensile_stress_in_plane_GPa": 1.5, "mean_bond_lengths_A": {"Ge–Ge": 2.437, "Si–Ge": 2.401, "Si–Si": 2.365}, "band_gap_eV": {"HSE06": 0.915, "HSE06 with spin–orbit coupling": 0.893}, "HSE06_valleys_above_conduction_edge_eV": {"Δ": [0.17, 0.17, 0.0], "X": [0.25, 0.26, 0.14], "L": [0.72, 0.74, 0.74, 0.73], "Γ": [2.03]}, "splitting_of_top_two_valence_bands_from_its_parents_under_this_strain_eV": 0.075, "small_cells_own_highest_level_above_the_valence_edge_eV": 0.002, "structure_before_relaxing": {"cell_A": [[7.836, 0.0, 0.0], [0.0, 7.836, 0.0], [0.0, 0.0, 10.923]], "symbols": ["Si", "Si", "Ge", "Si", "Ge", "Si", "Si", "Si", "Si", "Si", "Si", "Si", "Si", "Ge", "Si", "Si", "Ge", "Si", "Ge", "Si", "Si", "Si", "Si", "Si", "Si", "Ge", "Ge", "Ge", "Ge", "Ge", "Si", "Si"], "positions_A": [[0.0, 0.0, 0.683], [1.959, 0.0, 2.048], [1.959, 1.959, 3.414], [0.0, 1.959, 4.779], [0.0, 0.0, 6.144], [1.959, 0.0, 7.51], [1.959, 1.959, 8.875], [0.0, 1.959, 10.241], [0.0, 3.918, 0.683], [1.959, 3.918, 2.048], [1.959, 5.877, 3.414], [0.0, 5.877, 4.779], [0.0, 3.918, 6.144], [1.959, 3.918, 7.51], [1.959, 5.877, 8.875], [0.0, 5.877, 10.241], [3.918, 0.0, 0.683], [5.877, 0.0, 2.048], [5.877, 1.959, 3.414], [3.918, 1.959, 4.779], [3.918, 0.0, 6.144], [5.877, 0.0, 7.51], [5.877, 1.959, 8.875], [3.918, 1.959, 10.241], [3.918, 3.918, 0.683], [5.877, 3.918, 2.048], [5.877, 5.877, 3.414], [3.918, 5.877, 4.779], [3.918, 3.918, 6.144], [5.877, 3.918, 7.51], [5.877, 5.877, 8.875], [3.918, 5.877, 10.241]]}, "structure_after_relaxing": {"cell_A": [[7.836, 0.0, 0.0], [0.0, 7.836, 0.0], [0.0, 0.0, 10.913]], "symbols": ["Si", "Si", "Ge", "Si", "Ge", "Si", "Si", "Si", "Si", "Si", "Si", "Si", "Si", "Ge", "Si", "Si", "Ge", "Si", "Ge", "Si", "Si", "Si", "Si", "Si", "Si", "Ge", "Ge", "Ge", "Ge", "Ge", "Si", "Si"], "positions_A": [[0.004, 0.0, 0.672], [1.926, -0.021, 2.037], [1.954, 1.958, 3.399], [0.005, 1.975, 4.795], [0.008, -0.003, 6.162], [1.98, 0.004, 7.54], [1.953, 1.934, 8.893], [0.008, 1.945, 10.236], [0.027, 3.918, 0.64], [1.957, 3.938, 2.014], [1.93, 5.877, 3.378], [0.029, 5.86, 4.774], [0.005, 3.921, 6.114], [1.927, 3.915, 7.533], [1.957, 5.903, 8.886], [0.003, 5.892, 10.23], [3.914, -0.004, 0.679], [5.909, 0.003, 2.017], [5.882, 1.932, 3.423], [3.913, 1.923, 4.789], [3.911, 0.021, 6.182], [5.857, 0.001, 7.535], [5.883, 1.939, 8.897], [3.91, 1.976, 10.217], [3.889, 3.922, 0.645], [5.876, 3.913, 1.993], [5.908, 5.902, 3.399], [3.889, 5.914, 4.767], [3.915, 3.896, 6.132], [5.911, 3.919, 7.527], [5.88, 5.899, 8.891], [3.915, 5.86, 10.211]]}}, "superlattice_before_relaxing": {"cell_A": [[7.836, 0.0, 0.0], [0.0, 7.836, 0.0], [0.0, 0.0, 33.209]], "symbols": ["Si", "Si", "Si", "Ge", "Ge", "Si", "Ge", "Ge", "Ge", "Ge", "Ge", "Si", "Ge", "Ge", "Ge", "Si", "Ge", "Si", "Ge", "Ge", "Ge", "Ge", "Ge", "Ge", "Si", "Ge", "Ge", "Ge", "Ge", "Ge", "Ge", "Si", "Si", "Si", "Si", "Ge", "Ge", "Ge", "Ge", "Si", "Ge", "Si", "Ge", "Ge", "Si", "Ge", "Ge", "Ge", "Si", "Si", "Ge", "Si", "Ge", "Si", "Si", "Si", "Si", "Si", "Si", "Si", "Si", "Ge", "Si", "Si", "Ge", "Si", "Ge", "Si", "Si", "Si", "Si", "Si", "Si", "Ge", "Ge", "Ge", "Ge", "Ge", "Si", "Si", "Si", "Si", "Ge", "Si", "Si", "Si", "Si", "Si", "Ge", "Si", "Ge", "Si", "Si", "Ge", "Ge", "Ge"], "positions_A": [[0.004, 7.813, 0.729], [1.932, 0.012, 2.1], [1.958, 1.933, 3.464], [0.029, 1.951, 4.878], [0.031, 7.808, 6.315], [1.959, 7.824, 7.73], [1.954, 1.929, 9.11], [0.004, 1.921, 10.552], [0.009, 3.941, 0.679], [1.981, 3.903, 2.1], [1.932, 5.903, 3.498], [0.005, 5.885, 4.9], [0.004, 3.944, 6.28], [1.95, 3.931, 7.73], [1.959, 5.909, 9.162], [0.009, 5.913, 10.557], [3.915, 7.809, 0.735], [5.905, 7.825, 2.079], [5.878, 1.929, 3.468], [3.888, 1.942, 4.877], [3.888, 7.835, 6.339], [5.877, 7.827, 7.725], [5.882, 1.955, 9.132], [3.914, 1.975, 10.551], [3.908, 3.945, 0.687], [5.855, 3.931, 2.077], [5.905, 5.909, 3.503], [3.914, 5.893, 4.9], [3.914, 3.918, 6.303], [5.886, 3.927, 7.724], [5.877, 5.882, 9.185], [3.909, 5.866, 10.557], [0.004, 7.813, 11.956], [1.932, 0.012, 13.326], [1.958, 1.933, 14.691], [0.029, 1.951, 16.104], [0.009, 3.941, 11.906], [1.981, 3.903, 13.327], [1.932, 5.903, 14.724], [0.005, 5.885, 16.127], [3.915, 7.809, 11.962], [5.905, 7.825, 13.305], [5.878, 1.929, 14.695], [3.888, 1.942, 16.104], [3.908, 3.945, 11.913], [5.855, 3.931, 13.303], [5.905, 5.909, 14.73], [3.914, 5.893, 16.127], [0.004, 0.0, 17.512], [1.926, 7.815, 18.876], [1.954, 1.958, 20.239], [0.005, 1.975, 21.635], [0.008, 7.833, 23.002], [1.98, 0.004, 24.38], [1.953, 1.934, 25.732], [0.008, 1.945, 27.076], [0.027, 3.918, 17.48], [1.957, 3.938, 18.854], [1.93, 5.877, 20.218], [0.029, 5.86, 21.614], [0.005, 3.921, 22.954], [1.927, 3.915, 24.373], [1.957, 5.903, 25.726], [0.003, 5.892, 27.07], [3.914, 7.832, 17.519], [5.909, 0.003, 18.857], [5.882, 1.932, 20.263], [3.913, 1.923, 21.629], [3.911, 0.021, 23.021], [5.857, 0.001, 24.375], [5.883, 1.939, 25.737], [3.91, 1.976, 27.057], [3.889, 3.922, 17.485], [5.876, 3.913, 18.833], [5.908, 5.902, 20.239], [3.889, 5.914, 21.607], [3.915, 3.896, 22.972], [5.911, 3.919, 24.367], [5.88, 5.899, 25.731], [3.915, 5.86, 27.051], [0.004, 0.0, 28.425], [1.926, 7.815, 29.789], [1.954, 1.958, 31.152], [0.005, 1.975, 32.548], [0.027, 3.918, 28.393], [1.957, 3.938, 29.767], [1.93, 5.877, 31.131], [0.029, 5.86, 32.527], [3.914, 7.832, 28.431], [5.909, 0.003, 29.77], [5.882, 1.932, 31.176], [3.913, 1.923, 32.542], [3.889, 3.922, 28.398], [5.876, 3.913, 29.746], [5.908, 5.902, 31.152], [3.889, 5.914, 32.52]]}, "superlattice_after_relaxing": {"cell_A": [[7.836, 0.0, 0.0], [0.0, 7.836, 0.0], [0.0, 0.0, 33.209]], "symbols": ["Si", "Si", "Si", "Ge", "Ge", "Si", "Ge", "Ge", "Ge", "Ge", "Ge", "Si", "Ge", "Ge", "Ge", "Si", "Ge", "Si", "Ge", "Ge", "Ge", "Ge", "Ge", "Ge", "Si", "Ge", "Ge", "Ge", "Ge", "Ge", "Ge", "Si", "Si", "Si", "Si", "Ge", "Ge", "Ge", "Ge", "Si", "Ge", "Si", "Ge", "Ge", "Si", "Ge", "Ge", "Ge", "Si", "Si", "Ge", "Si", "Ge", "Si", "Si", "Si", "Si", "Si", "Si", "Si", "Si", "Ge", "Si", "Si", "Ge", "Si", "Ge", "Si", "Si", "Si", "Si", "Si", "Si", "Ge", "Ge", "Ge", "Ge", "Ge", "Si", "Si", "Si", "Si", "Ge", "Si", "Si", "Si", "Si", "Si", "Ge", "Si", "Ge", "Si", "Si", "Ge", "Ge", "Ge"], "positions_A": [[0.017, 7.84, 0.7], [1.926, 0.028, 2.098], [1.952, 1.934, 3.472], [0.028, 1.951, 4.883], [0.031, 7.804, 6.311], [1.96, 7.821, 7.726], [1.955, 1.927, 9.106], [0.004, 1.918, 10.552], [0.009, 3.917, 0.661], [1.978, 3.888, 2.091], [1.932, 5.902, 3.476], [0.005, 5.886, 4.885], [0.003, 3.95, 6.275], [1.951, 3.935, 7.727], [1.96, 5.912, 9.163], [0.008, 5.916, 10.557], [3.904, 7.859, 0.734], [5.912, 7.833, 2.054], [5.884, 1.925, 3.463], [3.89, 1.941, 4.872], [3.887, 7.833, 6.33], [5.876, 7.824, 7.721], [5.881, 1.955, 9.13], [3.913, 1.974, 10.554], [3.911, 3.898, 0.685], [5.859, 3.924, 2.068], [5.906, 5.914, 3.48], [3.915, 5.894, 4.882], [3.916, 3.921, 6.295], [5.886, 3.931, 7.722], [5.876, 5.883, 9.188], [3.909, 5.867, 10.561], [0.001, 7.813, 11.961], [1.93, 0.01, 13.327], [1.955, 1.931, 14.683], [0.038, 1.956, 16.11], [0.011, 3.942, 11.9], [1.978, 3.906, 13.327], [1.927, 5.905, 14.73], [0.005, 5.878, 16.15], [3.917, 7.808, 11.969], [5.906, 7.824, 13.321], [5.879, 1.939, 14.699], [3.879, 1.963, 16.1], [3.907, 3.947, 11.914], [5.858, 3.931, 13.296], [5.909, 5.896, 14.736], [3.913, 5.869, 16.13], [0.009, -0.017, 17.494], [1.914, 7.812, 18.885], [1.947, 1.957, 20.245], [0.004, 1.976, 21.645], [0.007, 7.831, 23.008], [1.982, 0.004, 24.383], [1.953, 1.933, 25.736], [0.007, 1.941, 27.078], [0.034, 3.932, 17.483], [1.956, 3.939, 18.862], [1.927, 5.876, 20.226], [0.026, 5.858, 21.618], [0.003, 3.921, 22.96], [1.926, 3.914, 24.377], [1.957, 5.903, 25.73], [0.003, 5.896, 27.073], [3.908, 7.838, 17.552], [5.92, 0.007, 18.853], [5.888, 1.931, 20.266], [3.913, 1.92, 21.627], [3.912, 0.022, 23.024], [5.855, 0.001, 24.379], [5.883, 1.938, 25.741], [3.911, 1.979, 27.06], [3.881, 3.913, 17.492], [5.876, 3.906, 18.826], [5.909, 5.9, 20.233], [3.891, 5.915, 21.608], [3.916, 3.894, 22.973], [5.91, 3.918, 24.372], [5.879, 5.899, 25.734], [3.915, 5.857, 27.053], [0.003, 0.001, 28.437], [1.938, 7.817, 29.791], [1.957, 1.961, 31.153], [0.006, 1.93, 32.544], [0.028, 3.918, 28.384], [1.947, 3.939, 29.765], [1.93, 5.877, 31.127], [0.038, 5.908, 32.532], [3.914, 7.831, 28.425], [5.898, 0.002, 29.774], [5.879, 1.933, 31.177], [3.913, 1.974, 32.548], [3.89, 3.923, 28.408], [5.888, 3.916, 29.748], [5.909, 5.903, 31.162], [3.881, 5.862, 32.525]]}, "run_times": ["r²SCAN+rVV10 relaxation of a strained layer in VASP, 2 runs (32 atoms): 1,097 to 1,184 s each on 16 vCPUs (AMD EPYC).", "r²SCAN and HSE06 levels of a strained layer in VASP, 2 runs (32 atoms): 1,644 to 2,267 s each on 16 vCPUs (AMD EPYC, Intel Xeon).", "r²SCAN levels of a strained layer, without and with spin–orbit coupling, in VASP, 2 runs (32 atoms): 534 to 773 s each on 16 vCPUs (AMD EPYC, Intel Xeon).", "r²SCAN relaxation of the superlattice in VASP (96 atoms): 1,247 s on 60 vCPUs (AMD EPYC)."]}